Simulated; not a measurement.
{"formula": "NiCu3", "space_group": "I4/mmm", "property": "orbital make-up of the electronic states", "method": {"name": "r²SCAN, with Löwdin's projections of the states", "program": "our DFT code", "known_error": "In our tests on 61 crystals, our DFT code and VASP agreed within 0.05 eV on a centre and 1 point on a share nine times in ten, but another choice of orbitals often changes a share by 10 to 60% of itself, and typically moves a centre by 0.1 eV, or by 0.3 for an early metal's d and 0.7 for a metal's p."}, "notes": ["Our DFT code projects the states on free atoms' orbitals, made orthogonal by Löwdin's method, and our own script averages over energy, so counts and shares are approximate.", "A shell's centre is the mean energy of the middle 80% of its filled states, over all its element's atoms, and its marks are the means around their 10% and 90% points. Its count includes its share of the bonds, so a formally empty shell has one too.", "Energies are from the Fermi level, and states are counted down to −12 eV. A shell may have gaps between its marks, so its centre is a mean and needn't be a level. Weight in a distant band can pull a mark far out, and the centre too.", "Densities of states are of both spins, and are converged to about 5%, except beside narrow peaks and in dips. Those at the Fermi level are averaged over about 0.1 eV, so beside a steep edge they take in its tail.", "The rest of the states lies in shells that aren't named, such as most elements' outer s, or in no orbital, as between the atoms. Most metals' empty p shells aren't projected on, so their neighbours' counts and shares take in part of that weight."], "structure": {"cell": {"a": 3.573, "c": 13.938}, "sites": [["Ni", "4e", 0, 0, 0.1252], ["Cu", "4c", 0, 0.5, 0], ["Cu", "4d", 0, 0.5, 0.25], ["Cu", "4e", 0, 0, 0.3749]], "relaxed_in": "r²SCAN", "starting_structure": "a calculated one from the Alexandria database"}, "values": {"filled_shells": {"Ni 3d": {"electrons_per_atom": 9.0, "centre_eV": -1.37, "lower_mark_eV": -3.7, "upper_mark_eV": -0.5}, "Cu 3d": {"electrons_per_atom": 9.8, "centre_eV": -2.97, "lower_mark_eV": -4.5, "upper_mark_eV": -1.4}}, "states_at_the_fermi_level_per_eV_per_atom": 0.34, "mean_states_per_eV_per_atom_in_ranges_from_the_fermi_level": {"−1.5 to 0 eV": 1.54, "−0.3 to 0 eV": 0.32, "0 to 0.3 eV": 0.37, "0 to 1.5 eV": 0.32}, "shares_at_the_fermi_level_percent": {"Ni 3d": 41, "Cu 3d": 22, "the rest": 37}, "states_at_the_fermi_level_per_eV_per_atom_of_its_element": {"Ni 3d": 0.56, "Cu 3d": 0.1}}, "ground_state": {"method": "r²SCAN", "program": "our DFT code", "energy_above_hull_meV_per_atom": 24, "magnetic_order": "none"}, "notes_on_the_results": {"notes": ["Within 1.5 eV of the Fermi level the density of states, per eV and atom and averaged over about 0.1 eV, is highest (3.65) at −0.85 eV. It stays above half of that from −1.13 to −0.58 eV. Within 1.5 eV of the Fermi level it is lowest (0.26) at the upper end of that range."]}, "run_times": {"this_property": ["Our DFT code, r²SCAN single point with density of states (8 atoms, 10×10×10 k-mesh, 19×19×19 k-mesh for the density of states): 21 s on 16 vCPUs (AMD EPYC)."]}}